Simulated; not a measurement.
{"formula": "Pt2RhS6", "space_group": "C2/m", "property": "relaxed structure and formation energy", "method": {"name": "r²SCAN+rVV10", "program": "dft", "known_error": "On layered crystals in our tests, it missed measured formation enthalpies by 0.08 eV per atom and volumes by 1.9% on average. Its competing phases and elements may have used any of our builds. Put on one zero, their energies agreed within 0.13 meV per atom in nine of ten, but about one magnetic run in fifty ended in another state."}, "notes": ["A learned potential took the relaxation's first steps, and DFT finished it. No distortion of lower symmetry was looked for, except any that an order of spins or orbitals brings, so the crystal may be unstable against one.", "The values with spin–orbit coupling rest on a further run, with no atom moved. All the others leave it out.", "The hull is built from a list of measured and predicted phases of these elements, in the same method. Most of those were relaxed by a learned potential and then loosely by DFT, which in a few left the potential's cell as it was.", "In our tests the cohesive energies of 22 transition metals missed by 0.4 eV per atom on average, and a compound carries its elements' errors in proportion.", "The states at the Fermi level are averaged over about 0.1 eV.", "A label such as S1 counts that element's sites, in the structure's order.", "The formation energy is relative to fcc Pt, fcc Rh and orthorhombic S₈.", "Our list of phases has no other structure of this formula, so none was compared."], "structure": {"cell": {"a": 10.777, "b": 3.515, "c": 9.714, "beta": 112.18}, "sites": [["Pt", "4i", 0.3333, 0, 0.6675], ["Rh", "2a", 0, 0, 0], ["S", "4i", 0.0068, 0, 0.2458], ["S", "4i", 0.3268, 0, 0.4179], ["S", "4i", 0.3422, 0, 0.9155]], "relaxed_in": "r²SCAN+rVV10", "before_relaxation": {"source": "a calculated one from the Alexandria database", "space_group": "C2/m", "cell": {"a": 11.018, "b": 3.579, "c": 10.328, "beta": 116.64}, "sites": [["Pt", "4i", 0.334, 0, 0.6672], ["Rh", "2a", 0, 0, 0], ["S", "4i", 0.0048, 0, 0.2325], ["S", "4i", 0.3272, 0, 0.4304], ["S", "4i", 0.3415, 0, 0.9017]]}}, "values": {"formation_energy_eV_per_atom": -0.41, "energy_above_hull_meV_per_atom": 82, "cohesive_energy_eV_per_atom": 4.47, "band_gap_eV": 0.0, "states_at_fermi_level_per_eV_per_atom": 0.36, "unenhanced_sommerfeld_coefficient_mJ_per_K2_per_mol_of_atoms": 0.84, "density_g_per_cm3": 6.68, "volume_Å3_per_atom": 18.93, "magnetic_order": "none", "formation_energy_with_spin_orbit_eV_per_atom": -0.414, "band_gap_with_spin_orbit_eV": 0.0, "states_at_fermi_level_with_spin_orbit_per_eV_per_atom": 0.37, "dimensions_of_bonding": 2, "is_polar": false, "nearest_neighbours_Å": {"Rh–S": 2.36, "Pt–S": 2.37}, "neighbours": {"Pt": "6 S (1 at 2.37, 4 at 2.38 and 1 at 2.40 Å) [PtS₆ octahedron, angles 84 to 96°]", "Rh": "6 S (2 at 2.36 and 4 at 2.37 Å) [RhS₆ octahedron, angles 84 to 96°]", "S1": "1 Rh at 2.36 Å and 2 Pt at 2.38 Å", "S2": "3 Pt (2 at 2.38 and 1 at 2.40 Å)", "S3": "2 Rh at 2.37 Å and 1 Pt at 2.37 Å"}, "shortest_distances_of_other_pairs_Å": {"Pt–Pt": 3.52, "Rh–Rh": 3.52, "Pt–Rh": 3.52}, "lowest_mixture_of_other_formulas": [{"formula": "PtS2", "space_group": "P-3m1", "share_of_atoms": 0.667, "formation_energy_eV_per_atom": -0.444, "structure_is_from": "the Materials Project"}, {"formula": "RhS2", "space_group": "Pnma", "share_of_atoms": 0.333, "formation_energy_eV_per_atom": -0.588, "structure_is_by_analogy": true}], "energy_above_that_mixture_meV_per_atom": 82}, "notes_on_the_results": {"notes": ["Through its 6 S, Pt shares edges with 4 Pt and 2 Rh. Through its 6 S, Rh shares edges with 4 Pt and 2 Rh.", "The strongest bonds, judged by their lengths, form layers, and the shortest contact between those is S–S at 3.46 Å.", "No lower state came from starting with parallel or opposed spins."]}, "run_times": {"relaxation_and_ground_state": ["The learned potential PET-MAD, first guess at the structure, which DFT may not use (9 atoms): 22 s on 4 vCPUs (Intel Xeon).", "r²SCAN+rVV10 single point, 4 runs (9 atoms): from 11 s (54 k-points, spin-polarised) to 14 s (180 k-points, light settings) on 4 vCPUs, summing to 48 s.", "r²SCAN+rVV10 single point, 6 runs (spin-polarised, light settings): from 6 s (9 atoms, 180 k-points) to 15 s (18 atoms, 90 k-points) on 16 vCPUs (AMD EPYC), summing to 55 s.", "r²SCAN+rVV10 relaxation, 2 runs (9 atoms): 9 s (540 k-points, 2 steps) and 16 s (240 k-points, 8 steps) on 16 vCPUs (AMD EPYC).", "r²SCAN+rVV10 single point with band energies (9 atoms, 288 k-points, bands at 346 k-points): 9 s on 16 vCPUs (AMD EPYC).", "r²SCAN+rVV10 single point with density of states (9 atoms, 135 k-points, 1,080-point k-mesh for the density of states): 8 s on 16 vCPUs (AMD EPYC).", "r²SCAN+rVV10+SOC single point with density of states (9 atoms, 135 k-points, 1,080-point k-mesh for the density of states): 32 s on 16 vCPUs (AMD EPYC).", "Together these used 39 vCPU-minutes."]}}